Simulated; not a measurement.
{"formula": "YAg3F6", "space_group": "R-3c", "property": "effective masses", "method": {"name": "r²SCAN without spin–orbit coupling or phonons, as the bare bands' conductivity masses, averaged over each edge's carriers at 300 K", "program": "The DFT code and BoltzTraP2 26.3.1", "known_error": "We have no test on bands as narrow as its holes', whose masses depend strongly on the functional, and whose real carriers often hop as small polarons, while in our tests the electrons' masses of 12 semiconductors were 8% off HSE06's."}, "notes": ["A carrier's mass is the harmonic mean over directions.", "The distance to the next band is the least at one k-point, among the states within 0.1 eV of the edge.", "Values are capped at 50 mₑ. A heavier mass is only rough, and the interpolation's noise can make it far too light.", "Coordinates of k are in the reciprocal axes of the conventional cell.", "The remaining notes are on the crystal's structure and ground state.", "r²SCAN puts Cu's and Ag's filled d levels too high, so such a compound's gap is typically 1 to 2 eV too narrow, and can close."], "caution": "The crystal's structure or ground state is in some doubt; see the notes after the results.", "values": {"electron_mass_mₑ": 0.71, "electron_masses_by_direction_mₑ": {"in the ab plane": 0.64, "along c": 0.9}, "electron_density_of_states_mass_mₑ": 0.71, "effective_density_of_conduction_states_at_300_K_per_cm3": 1.5e+19, "conduction_bottom_at": "Γ", "distance_to_the_next_conduction_band_eV": 2.18, "hole_mass_mₑ": 6.2, "hole_masses_by_direction_mₑ": {"in the ab plane": "over 50", "along c": 2.2}, "hole_density_of_states_mass_mₑ": 18, "effective_density_of_valence_states_at_300_K_per_cm3": 1.9e+21, "valence_top_at": "near k = (0.08, 0.92, 0.39)", "distance_to_the_next_valence_band_eV": 0.0}, "structure": {"cell": {"a": 10.989, "c": 9.246}, "sites": [["Ag", "18e", 0.3159, 0, 0.25], ["Y", "6b", 0, 0, 0], ["F", "36f", 0.1039, 0.1968, 0.381]], "relaxed_in": "r²SCAN", "starting_structure": "a calculated one from the Alexandria database"}, "ground_state": {"method": "r²SCAN", "program": "dft", "energy_above_hull_meV_per_atom": 113, "magnetic_order": "none"}, "notes_on_the_results": {"notes": ["Holes, whose edge lies at a point near k = (0.08, 0.92, 0.39): 53 mₑ in the ab plane and 2.24 along c, with a harmonic mean of 6.21. Their density-of-states mass, with all bands and valleys, is 18.1 mₑ. At the edge's own wavevector, the next band lies 0.06 eV lower. Among the states within 0.1 eV of the edge, that vertical distance falls to zero.", "The remaining notes are on the crystal's structure and ground state.", "The crystal's relaxation moved far from the starting structure."]}, "run_times": {"this_property": ["r²SCAN single point with band energies, 6 runs (20 atoms, 54 k-points): from 8 s (bands at 29 k-points) to 25 s (bands at 320 k-points) on 16 vCPUs, summing to 1.8 min.", "r²SCAN single point with band energies (20 atoms, 54 k-points, bands at 1 k-point): 12 s on 4 vCPUs (AMD EPYC).", "BoltzTraP2, band interpolation and Boltzmann transport (20 atoms, 9 bands, 474 irreducible k-points): 13 s on 4 vCPUs (AMD EPYC).", "Together these used 30 vCPU-minutes."]}}